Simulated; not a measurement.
{"formula": "HgIn2Te4", "space_group": "I-42m", "property": "a U for most anions' p and metals' d shells, and the gap", "method": {"name": "ACBN0, starting from the crystal as relaxed in r²SCAN+rVV10", "program": "Octopus 16.4; Quantum ESPRESSO 7.5", "run_in": "PBEsol+U by ACBN0", "as_run": ["Octopus calculated a U, less its J, for each shell below, from its own orbitals and occupations by ACBN0, self-consistently in PBEsol, without spin or spin–orbit coupling and with no atom moved."], "by_quantity": ["band gap: PBEsol with ACBN0's U's"], "in_general": "ACBN0 gives most anions' p shells and most metals' filled or filling d shells a U, from their Hartree–Fock energy, self-consistently in PBEsol without spin–orbit coupling. Its orbitals aren't orthogonalised, which can change gaps by 1 eV. A magnet starts from its ground state's order, and its orbitals' states aren't searched. On 67 crystals, four magnetic, our tests missed measured gaps by 0.5 eV on average, and by up to 2.4. Octopus calculates the U's and the bands, and Quantum ESPRESSO checks the gap with the same U's. Our own scripts read the gaps from them.", "caveats": ["Two orderings of Hg and In have been reported. This is the one in I-42m, and the one in I-4 is calculated apart."]}, "notes": ["Octopus calculated a U, less its J, for each shell below, from its own orbitals and occupations by ACBN0, self-consistently in PBEsol, without spin or spin–orbit coupling and with no atom moved.", "Hubbard U: Hg 5d 6.00, In 4d 16.06 and Te 5p 3.52 eV. No other shell gets one. A state counts towards a U by its share on that shell, so the U is smaller, often by half, where the shell's band mixes with another.", "The band edges were sought on the k-mesh, and at the ground state's own edges and nearest valleys."], "structure": {"cell": {"a": 6.217, "c": 12.663}, "sites": [["Hg", "2a", 0, 0, 0], ["In", "4d", 0, 0.5, 0.25], ["Te", "8i", 0.2794, 0.2794, 0.1131]], "relaxed_in": "r²SCAN+rVV10", "starting_structure": "a guess, made by ordering Hg and In as in a defect stannite, in the cell of an entry of the Crystallography Open Database"}, "values": {"band_gap_by_ACBN0_in_eV": 0.89, "mean_U_of_the_most_electronegative_anion's_p_shell_by_ACBN0_in_eV": 3.5}, "notes_on_the_results": {"notes": ["Band gap: those U's give 0.89 eV (Quantum ESPRESSO, which checks it, gives 0.90 eV). It is direct. In plain PBEsol, on the same structure, the gap is 0.41 eV."]}, "run_times": {"this_calculation": ["Octopus, PBEsol ACBN0 self-consistent DFT+U ground state with a second run without U (7 atoms, 32 k-points, 46×38×46 real-space grid): 18 min on 16 vCPUs (AMD EPYC)."]}}